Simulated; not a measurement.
{"formula": "V4Co5As5", "space_group": "I-4", "property": "electronic permittivity and Born charges", "method": {"name": "HSE06 perturbation theory, with the ions held, on the structure from r²SCAN", "program": "dft", "known_error": "In our tests of HSE06 on 19 crystals without moments, the electronic permittivity was typically 2% from the measured one, and at worst 35% too low."}, "notes": ["The indices and the reflectance, at normal incidence, hold well below the gap and above the vibrations, and the polarisability is by Clausius and Mossotti's relation. A single permittivity is a mean over directions, and the single index and the reflectance follow from the mean electronic permittivity. The principal indices are listed lowest first, and the birefringence is their spread.", "Tensors have x along a and y in the plane of a and b, and a Born tensor is that of the atom at its site's listed position, with a row for each direction of the field. An element's sites are numbered in the structure's order.", "The structure's stability wasn't tested in HSE06."], "caution": "Some of these results are doubtful; see the notes after them.", "values": {"electronic_permittivity": 20.4, "refractive_index": 4.51, "principal_refractive_indices": [4.514, 4.514, 4.515], "birefringence": 0.001, "reflectance_below_the_gap": 0.406, "electronic_polarisability_Å3_per_formula_unit": 41.4, "electronic_permittivity_tensor": [[20.4, 0, 0], [0, 20.4, 0], [0, 0, 20.4]], "born_charges_e": [{"site": "V", "mean": 3.99, "tensor": [[4.13, 0.09, -0.35], [0.23, 3.94, -0.33], [0.17, -0.13, 3.91]]}, {"site": "Co1", "mean": -5.73, "tensor": [[-5.55, -0.75, 0], [0.75, -5.55, 0], [0, 0, -6.08]]}, {"site": "Co2", "mean": -5.12, "tensor": [[-5.55, 0.74, -0.55], [0.21, -4.8, -1.22], [-0.1, -0.64, -5.02]]}, {"site": "As1", "mean": 1.72, "tensor": [[1.69, 0.03, 0], [-0.03, 1.69, 0], [0, 0, 1.77]]}, {"site": "As2", "mean": 2.13, "tensor": [[2.15, -0.1, 0.14], [-0.07, 2.07, 0.17], [0.18, 0.13, 2.19]]}]}, "structure": {"cell": {"a": 8.567, "c": 5.46}, "sites": [["V", "8g", 0.0986, 0.201, 0.2541], ["Co", "2a", 0, 0, 0], ["Co", "8g", 0.1066, 0.7109, 0.4824], ["As", "2c", 0, 0.5, 0.25], ["As", "8g", 0.0922, 0.2115, 0.7551]], "relaxed_in": "r²SCAN", "starting_structure": "a calculated one from the Open Quantum Materials Database"}, "ground_state": {"method": "r²SCAN", "program": "dft", "energy_above_hull_meV_per_atom": 0, "magnetic_order": "none"}, "notes_on_the_results": {"notes": ["Where the gap without exact exchange is narrow or closed, as it is here, HSE06's electronic permittivity can be far off.", "The remaining notes are on the crystal's structure and ground state.", "At its size, the gap in r²SCAN is typically 20 to 40% too narrow, by our tests, and can be under half the real one."]}, "run_times": {"this_property": ["HSE06 single point (14 atoms, 45 k-points): 22 s on 16 vCPUs (AMD EPYC).", "HSE06 DFPT permittivity and Born charges with their ground state (14 atoms, 45 k-points, further k-points of its own for the field's response): 3.3 min on 16 vCPUs (Intel Xeon).", "Together these used 59 vCPU-minutes."]}}